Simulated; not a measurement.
{"formula": "VMoO5", "space_group": "P4/n", "property": "magnetic order and moments", "units": {"net spin moment": "μB per formula unit", "spin moment of V": "μB"}, "notes": ["An atom's calculated moment is the spin within a sphere whose radius is about 0.4 of its shortest bond. That isn't what is measured: in an ionic crystal it leaves out part of the ion's spin, a tenth in one test. So no difference from a measured moment is worked out.", "The measured volume is a single paper's, mostly at room temperature, and other papers' can differ from it by 1 or 2%.", "A ground state's magnetic order is among collinear orders.", "A ground state's net spin moment is of the spins alone.", "A ground state's spin moment of V is of the spin within an atomic sphere.", "A hybrid's magnetic order is among a few collinear orders from r²SCAN's search.", "The starting structure is a measured one from the Crystallography Open Database, with 14 atoms in the primitive cell.", "Each ground state has the lowest of a few collinear magnetic orders, which needn't be the real crystal's.", "A method without structure_from relaxed the crystal itself. Its time sums all of its runs on this crystal, with any search of magnetic orders. A method with structure_from starts from that ground state, whose runs its time leaves out, and so does one with relaxed_again_from, which then relaxes the crystal by its own method. Runs on elements and free atoms, which many crystals share, are mostly left out too. Machines differ, so like runs' times can differ severalfold. K-points are counted before symmetry."], "caution": "Some of these results are doubtful; see the notes after them.", "calculated": {"the local density approximation": [{"method": "LDA", "program": "our DFT code", "qualified_as": {"net spin moment": "in its own antiferromagnetic order"}, "notes": ["The ground state's runs didn't search the filling of the open d or f shell, so a state of lower energy, perhaps with a gap, may have been missed."], "values": {"magnetic order": "antiferromagnetic", "net spin moment": 0.0, "spin moment of V": 0.32}, "volume_above_measured_percent": -5.2, "vCPU_hours": 1.9, "longest_run": "Our DFT code, LDA relaxation (14 atoms, 72 k-points, spin-polarised, 9 steps): 59 s on 4 vCPUs (Intel Xeon)"}], "GGAs": [{"method": "AM05", "program": "VASP 6.6.1", "qualified_as": {"net spin moment": "in its own antiferromagnetic order"}, "values": {"magnetic order": "antiferromagnetic", "net spin moment": 0.0, "spin moment of V": 0.4}, "volume_above_measured_percent": 11.2}, {"method": "BLYP", "program": "our DFT code", "qualified_as": {"net spin moment": "in its own antiferromagnetic order"}, "caution": "Some of these results are doubtful; see the notes after them.", "values": {"magnetic order": "antiferromagnetic", "net spin moment": 0.0, "spin moment of V": 0.51}, "volume_above_measured_percent": 23.2, "vCPU_hours": 1.4, "longest_run": "Our DFT code, BLYP single point with band energies (14 atoms, 160 k-points, bands at 13 k-points, spin-polarised): 38 s on 4 vCPUs (Intel Xeon)", "notes_on_the_results": {"notes": ["Its layers, chains or molecules are all but unbound in this functional, so its volume probably depends on where the relaxation stopped."]}}, {"method": "PBE", "program": "VASP 6.6.1", "qualified_as": {"net spin moment": "in its own antiferromagnetic order"}, "values": {"magnetic order": "antiferromagnetic", "net spin moment": 0.0, "spin moment of V": 0.49}, "volume_above_measured_percent": 14.5}, {"method": "PBE", "program": "our DFT code", "qualified_as": {"net spin moment": "in its own antiferromagnetic order"}, "values": {"magnetic order": "antiferromagnetic", "net spin moment": 0.0, "spin moment of V": 0.49}, "volume_above_measured_percent": 14.1, "vCPU_hours": 1.4, "longest_run": "Our DFT code, PBE relaxation (28 atoms, 96 k-points, spin-polarised, 2 steps): 49 s on 16 vCPUs (Intel Xeon)"}, {"method": "PBEsol", "program": "our DFT code", "qualified_as": {"net spin moment": "in its own antiferromagnetic order"}, "values": {"magnetic order": "antiferromagnetic", "net spin moment": 0.0, "spin moment of V": 0.42}, "volume_above_measured_percent": 3.3, "vCPU_hours": 0.83, "longest_run": "Our DFT code, PBEsol relaxation (14 atoms, 72 k-points, spin-polarised, 9 steps): 55 s on 4 vCPUs (Intel Xeon)"}, {"method": "PBEsol", "program": "VASP 6.6.1", "qualified_as": {"net spin moment": "in its own antiferromagnetic order"}, "values": {"magnetic order": "antiferromagnetic", "net spin moment": 0.0, "spin moment of V": 0.43}, "volume_above_measured_percent": 3.3, "notes_on_the_results": {"notes": ["Its relaxed structure has space group P4/nmm, to within 0.1 Å."]}}, {"method": "revPBE", "program": "our DFT code", "qualified_as": {"net spin moment": "in its own antiferromagnetic order"}, "caution": "Some of these results are doubtful; see the notes after them.", "values": {"magnetic order": "antiferromagnetic", "net spin moment": 0.0, "spin moment of V": 0.52}, "volume_above_measured_percent": 33.7, "vCPU_hours": 1.3, "longest_run": "Our DFT code, revPBE relaxation (14 atoms, 48 k-points, spin-polarised, 12 steps): 67 s on 4 vCPUs (Intel Xeon)", "notes_on_the_results": {"notes": ["Its layers, chains or molecules are all but unbound in this functional, so its volume probably depends on where the relaxation stopped."]}}, {"method": "RPBE", "program": "our DFT code", "qualified_as": {"net spin moment": "in its own antiferromagnetic order"}, "caution": "Some of these results are doubtful; see the notes after them.", "values": {"magnetic order": "antiferromagnetic", "net spin moment": 0.0, "spin moment of V": 0.53}, "volume_above_measured_percent": 33.5, "vCPU_hours": 1.2, "longest_run": "Our DFT code, RPBE relaxation (14 atoms, 48 k-points, spin-polarised, 11 steps): 62 s on 4 vCPUs (Intel Xeon)", "notes_on_the_results": {"notes": ["Its layers, chains or molecules are all but unbound in this functional, so its volume probably depends on where the relaxation stopped."]}}], "GGAs with dispersion forces": [{"method": "BEEF-vdW", "program": "VASP 6.6.1", "qualified_as": {"net spin moment": "in its own antiferromagnetic order"}, "values": {"magnetic order": "antiferromagnetic", "net spin moment": 0.0, "spin moment of V": 0.57}, "volume_above_measured_percent": 15.6}, {"method": "optB86b-vdW", "program": "VASP 6.6.1", "qualified_as": {"net spin moment": "in its own antiferromagnetic order"}, "caution": "Some of these results are doubtful; see the notes after them.", "values": {"magnetic order": "antiferromagnetic", "net spin moment": 0.0, "spin moment of V": 0.49}, "volume_above_measured_percent": 0.3}, {"method": "optB88-vdW", "program": "VASP 6.6.1", "qualified_as": {"net spin moment": "in its own antiferromagnetic order"}, "caution": "Some of these results are doubtful; see the notes after them.", "values": {"magnetic order": "antiferromagnetic", "net spin moment": 0.0, "spin moment of V": 0.51}, "volume_above_measured_percent": 1.3}, {"method": "PBE+D3", "program": "our DFT code", "qualified_as": {"net spin moment": "in its own antiferromagnetic order"}, "caution": "Some of these results are doubtful; see the notes after them.", "values": {"magnetic order": "antiferromagnetic", "net spin moment": 0.0, "spin moment of V": 0.49}, "volume_above_measured_percent": 2.5, "vCPU_hours": 1.0, "longest_run": "Our DFT code, PBE+D3 single point (14 atoms, 128 k-points, spin-polarised, light settings): 27 s on 4 vCPUs (Intel Xeon)"}, {"method": "rev-vdW-DF2", "program": "VASP 6.6.1", "qualified_as": {"net spin moment": "in its own antiferromagnetic order"}, "caution": "Some of these results are doubtful; see the notes after them.", "values": {"magnetic order": "antiferromagnetic", "net spin moment": 0.0, "spin moment of V": 0.48}, "volume_above_measured_percent": 2.0}, {"method": "revPBE+D3", "program": "our DFT code", "qualified_as": {"net spin moment": "in its own antiferromagnetic order"}, "caution": "Some of these results are doubtful; see the notes after them.", "values": {"magnetic order": "antiferromagnetic", "net spin moment": 0.0, "spin moment of V": 0.52}, "volume_above_measured_percent": 0.0, "vCPU_hours": 0.78, "longest_run": "Our DFT code, revPBE+D3 relaxation (14 atoms, 48 k-points, spin-polarised, 6 steps): 34 s on 4 vCPUs (Intel Xeon)"}, {"method": "rVV10", "program": "VASP 6.6.1", "qualified_as": {"net spin moment": "in its own antiferromagnetic order"}, "caution": "Some of these results are doubtful; see the notes after them.", "values": {"magnetic order": "antiferromagnetic", "net spin moment": 0.0, "spin moment of V": 0.52}, "volume_above_measured_percent": 1.5}, {"method": "vdW-DF-cx", "program": "VASP 6.6.1", "qualified_as": {"net spin moment": "in its own antiferromagnetic order"}, "caution": "Some of these results are doubtful; see the notes after them.", "values": {"magnetic order": "antiferromagnetic", "net spin moment": 0.0, "spin moment of V": 0.48}, "volume_above_measured_percent": 0.2}, {"method": "vdW-DF2", "program": "VASP 6.6.1", "qualified_as": {"net spin moment": "in its own antiferromagnetic order"}, "values": {"magnetic order": "antiferromagnetic", "net spin moment": 0.0, "spin moment of V": 0.55}, "volume_above_measured_percent": 10.9}, {"method": "vdW-DF3-opt2", "program": "VASP 6.6.1", "qualified_as": {"net spin moment": "in its own antiferromagnetic order"}, "caution": "Some of these results are doubtful; see the notes after them.", "values": {"magnetic order": "antiferromagnetic", "net spin moment": 0.0, "spin moment of V": 0.48}, "volume_above_measured_percent": 0.4}], "meta-GGAs": [{"method": "LAK", "program": "VASP 6.6.1", "qualified_as": {"net spin moment": "in its own antiferromagnetic order"}, "values": {"magnetic order": "antiferromagnetic", "net spin moment": 0.0, "spin moment of V": 0.66}, "volume_above_measured_percent": 1.5}, {"method": "MS2", "program": "VASP 6.6.1", "qualified_as": {"net spin moment": "in its own antiferromagnetic order"}, "values": {"magnetic order": "antiferromagnetic", "net spin moment": 0.0, "spin moment of V": 0.63}, "volume_above_measured_percent": 2.3}, {"method": "revTPSS", "program": "VASP 6.6.1", "qualified_as": {"magnetic order": "undecided"}, "values": {"magnetic order": "ferromagnetic", "net spin moment": 1.0, "spin moment of V": 0.61}, "volume_above_measured_percent": 5.0}, {"method": "r²SCAN", "program": "our DFT code", "qualified_as": {"net spin moment": "in its own antiferromagnetic order"}, "values": {"magnetic order": "antiferromagnetic", "net spin moment": 0.0, "spin moment of V": 0.61}, "volume_above_measured_percent": 1.1, "vCPU_hours": 1.0, "longest_run": "Our DFT code, r²SCAN relaxation (28 atoms, 36 k-points, spin-polarised, 8 steps): 27 s on 16 vCPUs (AMD EPYC)"}, {"method": "r²SCAN", "program": "VASP 6.6.1", "qualified_as": {"net spin moment": "in its own antiferromagnetic order"}, "values": {"magnetic order": "antiferromagnetic", "net spin moment": 0.0, "spin moment of V": 0.62}, "volume_above_measured_percent": 1.1}, {"method": "r²SCAN", "program": "ABINIT 10.8.3", "qualified_as": {"net spin moment": "in its own antiferromagnetic order"}, "values": {"magnetic order": "antiferromagnetic", "net spin moment": 0.0, "spin moment of V": 0.62}, "volume_above_measured_percent": 2.5}, {"method": "r²SCAN+D3", "program": "our DFT code", "qualified_as": {"net spin moment": "in its own antiferromagnetic order"}, "caution": "Some of these results are doubtful; see the notes after them.", "values": {"magnetic order": "antiferromagnetic", "net spin moment": 0.0, "spin moment of V": 0.61}, "volume_above_measured_percent": -2.8, "vCPU_hours": 0.79, "longest_run": "Our DFT code, r²SCAN+D3 single point (14 atoms, 192 k-points, spin-polarised): 38 s on 4 vCPUs (Intel Xeon)"}, {"method": "r²SCAN+D4", "program": "our DFT code", "qualified_as": {"net spin moment": "in its own antiferromagnetic order"}, "caution": "Some of these results are doubtful; see the notes after them.", "values": {"magnetic order": "antiferromagnetic", "net spin moment": 0.0, "spin moment of V": 0.61}, "volume_above_measured_percent": -0.6, "vCPU_hours": 1.3, "longest_run": "Our DFT code, r²SCAN+D4 relaxation (14 atoms, 128 k-points, 13 steps): 54 s on 16 vCPUs (Intel Xeon)"}, {"method": "r²SCAN+rVV10", "program": "our DFT code", "qualified_as": {"net spin moment": "in its own antiferromagnetic order"}, "caution": "Some of these results are doubtful; see the notes after them.", "values": {"magnetic order": "antiferromagnetic", "net spin moment": 0.0, "spin moment of V": 0.62}, "volume_above_measured_percent": -4.3, "vCPU_hours": 0.6, "longest_run": "Our DFT code, r²SCAN+rVV10 single point with band energies (14 atoms, 192 k-points, bands at 16 k-points, spin-polarised): 52 s on 4 vCPUs (Intel Xeon Platinum 8259CL)"}, {"method": "SCAN", "program": "VASP 6.6.1", "qualified_as": {"net spin moment": "in its own antiferromagnetic order"}, "values": {"magnetic order": "antiferromagnetic", "net spin moment": 0.0, "spin moment of V": 0.62}, "volume_above_measured_percent": -1.2}], "functionals with a Hubbard U": [{"method": "PBE+U", "program": "our DFT code", "qualified_as": {"net spin moment": "in its own antiferromagnetic order"}, "values": {"magnetic order": "antiferromagnetic", "net spin moment": 0.0, "spin moment of V": 0.65}, "volume_above_measured_percent": 15.4, "vCPU_hours": 1.3, "longest_run": "Our DFT code, PBE+U relaxation (14 atoms, 48 k-points, spin-polarised, 9 steps): 60 s on 4 vCPUs (Intel Xeon)"}, {"method": "r²SCAN+U+rVV10", "program": "our DFT code", "qualified_as": {"net spin moment": "in its own antiferromagnetic order"}, "values": {"magnetic order": "antiferromagnetic", "net spin moment": 0.0, "spin moment of V": 0.67}, "volume_above_measured_percent": -4.8, "vCPU_hours": 0.92, "longest_run": "Our DFT code, r²SCAN+U+rVV10 search for the lowest filling of the orbitals (14 atoms, 16 k-points, spin-polarised, light settings): 27 s on 4 vCPUs (AMD EPYC)"}, {"method": "PBEsol with its own U and V", "program": "our DFT code", "structure_from": "r²SCAN+U+rVV10", "calculation": "linear response for U and V", "magnetic_order_of_its_ground_state": "antiferromagnetic", "values": {"spin moment of V": 0.7}, "vCPU_hours": 1.7, "longest_run": "Our DFT code, PBEsol+U+V self-consistent Hubbard parameters by DFPT with ground states and bands (14 atoms, 3×3×3 k-mesh, 4-point q-mesh, spin-polarised): 6.2 min on 16 vCPUs (AMD EPYC)"}, {"method": "r²SCAN with its own U and V", "program": "our DFT code", "structure_from": "r²SCAN+U+rVV10", "calculation": "linear response for U and V in r²SCAN", "magnetic_order_of_its_ground_state": "antiferromagnetic", "values": {"spin moment of V": 0.75}, "vCPU_hours": 37, "longest_run": "Our DFT code, r²SCAN+U+V self-consistent Hubbard parameters by finite-difference linear response in the cell and a supercell, with ground states and bands (112 atoms, 4 k-points, spin-polarised): 37 min on 60 vCPUs (Intel Xeon)"}], "hybrid functionals": [{"method": "B3LYP", "program": "our DFT code", "qualified_as": {"magnetic order": "undecided", "net spin moment": "in its own antiferromagnetic order"}, "values": {"magnetic order": "antiferromagnetic", "net spin moment": 0.0, "spin moment of V": 0.65}, "volume_above_measured_percent": 15.9, "vCPU_hours": 6.5, "longest_run": "Our DFT code, B3LYP relaxation (28 atoms, 16 k-points, spin-polarised, 9 steps): 9.8 min on 16 vCPUs (Intel Xeon)"}, {"method": "HSE06", "program": "our DFT code", "qualified_as": {"magnetic order": "undecided", "net spin moment": "in its own antiferromagnetic order"}, "values": {"magnetic order": "antiferromagnetic", "net spin moment": 0.0, "spin moment of V": 0.66}, "volume_above_measured_percent": 10.2, "vCPU_hours": 5.9, "longest_run": "Our DFT code, HSE06 relaxation (28 atoms, 16 k-points, spin-polarised, 8 steps): 6.9 min on 16 vCPUs (Intel Xeon)"}, {"method": "HSE06+D3", "program": "our DFT code", "qualified_as": {"net spin moment": "in its own antiferromagnetic order"}, "caution": "Some of these results are doubtful; see the notes after them.", "values": {"magnetic order": "antiferromagnetic", "net spin moment": 0.0, "spin moment of V": 0.66}, "volume_above_measured_percent": -2.1, "vCPU_hours": 3.0, "longest_run": "Our DFT code, HSE06+D3 single point (14 atoms, 45 k-points, spin-polarised): 2.1 min on 16 vCPUs (Intel Xeon)"}, {"method": "HSEsol", "program": "our DFT code", "qualified_as": {"net spin moment": "in its own antiferromagnetic order"}, "values": {"magnetic order": "antiferromagnetic", "net spin moment": 0.0, "spin moment of V": 0.65}, "volume_above_measured_percent": 1.4, "vCPU_hours": 16, "longest_run": "Our DFT code, HSEsol relaxation (28 atoms, 16 k-points, spin-polarised, 12 steps): 24 min on 16 vCPUs (AMD EPYC)"}, {"method": "PBE0", "program": "our DFT code", "qualified_as": {"magnetic order": "undecided", "net spin moment": "in its own antiferromagnetic order"}, "values": {"magnetic order": "antiferromagnetic", "net spin moment": 0.0, "spin moment of V": 0.66}, "volume_above_measured_percent": 9.9, "vCPU_hours": 5.0, "longest_run": "Our DFT code, PBE0 relaxation (28 atoms, 16 k-points, spin-polarised, 8 steps): 3.9 min on 16 vCPUs (AMD EPYC)"}, {"method": "r²SCAN0", "program": "our DFT code", "qualified_as": {"net spin moment": "in its own antiferromagnetic order"}, "values": {"magnetic order": "antiferromagnetic", "net spin moment": 0.0, "spin moment of V": 0.7}, "volume_above_measured_percent": 0.2, "vCPU_hours": 4.4, "longest_run": "Our DFT code, r²SCAN0 relaxation (28 atoms, 16 k-points, spin-polarised, 7 steps): 4.7 min on 16 vCPUs (AMD EPYC)"}, {"method": "r²SCANh", "program": "our DFT code", "qualified_as": {"net spin moment": "in its own antiferromagnetic order"}, "values": {"magnetic order": "antiferromagnetic", "net spin moment": 0.0, "spin moment of V": 0.66}, "volume_above_measured_percent": 0.9, "vCPU_hours": 4.4, "longest_run": "Our DFT code, r²SCANh single point (28 atoms, 16 k-points, spin-polarised): 3.3 min on 16 vCPUs (AMD EPYC)"}]}, "without_a_value": [{"methods": ["r²SCAN-L in VASP"], "why": "Our set-up doesn't run it."}, {"methods": ["OFR2 in VASP"], "why": "Our set-up doesn't run it."}], "notes_on_the_results": {"notes": ["The ground states with a U are in r²SCAN+U+rVV10 (U = 1 eV on V and 2.7 eV on Mo) and PBE+U (U = 2.4 eV on V and 4.38 eV on Mo)."], "notes_on_several_methods": [{"methods": ["AM05", "BLYP", "PBE", "PBEsol in our DFT code", "revPBE", "RPBE", "BEEF-vdW", "PBE+U", "B3LYP", "HSE06", "PBE0"], "note": "Its relaxed structure has space group P4/nmm."}, {"methods": ["optB86b-vdW", "optB88-vdW", "PBE+D3", "rev-vdW-DF2", "revPBE+D3", "rVV10", "vdW-DF-cx", "vdW-DF3-opt2", "r²SCAN+D3", "r²SCAN+D4", "r²SCAN+rVV10"], "note": "The order that is lowest in the list has no final run to set against this one, so the pattern of the opposed spins is in doubt."}, {"methods": ["PBE+D3", "revPBE+D3", "r²SCAN+D3", "HSE06+D3"], "note": "D3's coefficients change steeply with this crystal's size, which may have given it a false cell, energy, modulus or magnetic order."}]}}